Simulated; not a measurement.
{"formula": "CaSiO3", "space_group": "P2_1/c", "property": "point defect", "of": {"defect": "Gd on Ca's site", "site": ["Ca", "4e", 0.0289, 0.1246, 0.2527]}, "method": {"name": "HSE06 supercell at one k-point, with the atoms held where r²SCAN left them after a search in PBEsol, and corrected for its size, with the 4f electrons of Gd held in the core, as many as Gd³⁺ has", "program": "VASP 6.6.1, with our DFT code for the band gap and the permittivities, and pydefect 0.10.1 for the correction", "known_error": "This sort of defect wasn't checked systematically, but donors' levels deeper than 0.1 eV were 0.3 eV from measured ones on average, and anion vacancies' 0.5 eV; any level at which the 4f shell of Gd gains or loses an electron is missing, and so is any charge that needs one."}, "notes": ["This Gd has its usual valence at a charge of +1, so at −1 the last electrons may be trapped on the host's atoms beside it. Only the nearest neighbours are listed, so longer bonds may be left out.", "The remaining notes are on the crystal's structure and ground state.", "The gap in r²SCAN is typically 20 to 30% too narrow, by our tests."], "caution": "Some of these results are doubtful; see the notes after them.", "structure": {"cell": {"a": 7.075, "b": 7.32, "c": 15.417, "beta": 95.51}, "sites": [["Ca", "4e", 0.0289, 0.1246, 0.2527], ["Ca", "4e", 0.2601, 0.6266, 0.5998], ["Ca", "4e", 0.2632, 0.1218, 0.602], ["Si", "4e", 0.2306, 0.1584, 0.9075], ["Si", "4e", 0.2306, 0.5924, 0.9076], ["Si", "4e", 0.4434, 0.6238, 0.3015], ["O", "4e", 0.0346, 0.6392, 0.8494], ["O", "4e", 0.0358, 0.1124, 0.8479], ["O", "4e", 0.2337, 0.1223, 0.0092], ["O", "4e", 0.2369, 0.6278, 0.0099], ["O", "4e", 0.2725, 0.1242, 0.39], ["O", "4e", 0.2997, 0.6238, 0.2144], ["O", "4e", 0.3299, 0.1253, 0.201], ["O", "4e", 0.4063, 0.6967, 0.8644], ["O", "4e", 0.4076, 0.0556, 0.8642]], "relaxed_in": "r²SCAN", "starting_structure": "a measured one from the Crystallography Open Database"}, "values": {"host_band_gap_eV": 6.71, "stable_charges": null, "transition_levels": [{"charges": "+1/-1", "above_valence_band_eV": null, "below_conduction_band_eV": null}]}, "ground_state": {"method": "r²SCAN", "program": "our DFT code", "energy_above_hull_meV_per_atom": 0, "magnetic_order": "none"}, "notes_on_the_results": {"notes": ["Charges from +1 to −1 were calculated, in a supercell of 120 atoms whose images lie 10.2 Å apart. There, at one mean-value k-point, away from Γ, VASP relaxed 13 defect structures with PBEsol, and then, with r²SCAN, the best at each charge that the defect held. A relaxation stops, often at its first step in the second functional, once it is predicted to gain under 4 meV more in the first or 8 meV in the second, and that gain is counted. One that runs out of steps may have up to 50 meV left. The size correction (after Kumagai and Oba) uses a static permittivity of 6.8 to 7.3 by axis. Of three sites it is on the one that is lowest at a charge of +1, by 0.00 and 0.12 eV in PBEsol. Its other charges were started only there, and on another site its levels may differ.", "VASP then ran HSE06 on three of the defect's structures and on the perfect cell, with the atoms held. Those are the states that were stable in r²SCAN or might become so, and the hybrid hasn't tested any other charge. The valence-band top is the perfect cell's highest level, moved by r²SCAN's step from its k-point to the true top, and the gap of 6.7 eV is HSE06's by our DFT code.", "As the Fermi level rises through the gap, the defect's charge seems to go from +1 to −1. (+1/−1) isn't settled: at a charge of 0, the study in r²SCAN, with self-interaction taken out, traps its electron, and the hybrid binds it less than that study does, and by under 0.6 eV if at all, on a structure from that study. Whatever that state's energy, the charges +1 and −1 cross 6.26 eV above the valence-band top and 0.45 eV below the conduction-band bottom, so the donor level is at least that deep. The charge of −1 may not be stable at all, since the state at a charge of 0 may lie lower.", "Counting from the valence-band top, the study from r²SCAN's energies, in the same gap, has (+1/0) at 5.90 eV; (0/−1) unsettled at 6.45 eV. That study's energy at a charge of 0 isn't plain r²SCAN's, whose self-interaction tends to spread a carrier. The trapped electron's energy is taken from its orbital, as calculated in the same structure without that carrier.", "At a charge of +1, it has 7 O at 2.30 to 2.50 Å, where Ca had 7 O at 2.34 to 2.60 Å. At a charge of −1, it has 6 O at 2.26 to 2.40 Å, where Ca had 7 O at 2.34 to 2.60 Å (of which 1 O is now 3.83 Å away), and one O atom has moved 1.3 Å away from the defect's site.", "With self-interaction taken out, the study in r²SCAN traps an electron 0.80 eV from the conduction-band bottom, at a charge of 0. Methods can differ by half an eV or more on such a carrier, even on one structure.", "The 4f electrons of Gd are held in the core, so any band edge, level or trapping that they would bring is left out. At a charge of −1 the extra electrons spread widely from each of the search's usual starting structures that settled in PBEsol, whose conduction band lies too low. So four distorted starting structures were relaxed again at a k-point where that band lies 0.82 eV higher. The lowest structure that kept those electrons localised was relaxed in r²SCAN at the usual k-point, and kept them there too.", "These further numbers aren't settled. A state at a charge of 0 isn't counted, since a carrier is bound less than in r²SCAN with its self-interaction taken out. If it is counted, then by HSE06's own states, at +1, 0 and −1, (+1/0) lies 0.16 eV inside the conduction band.", "HSE06 often makes so wide a gap too narrow, by a few tenths of an eV or, in the widest, by over 2 eV, so levels may lie further from one edge or both than is given, and one just inside the true gap may be missed."]}, "run_times": {"this_property": ["Our DFT code, r²SCAN single point (60 atoms, 18 k-points): 12 s on 16 vCPUs (AMD EPYC).", "Our DFT code, HSE06 single point with band energies (60 atoms, 8 k-points, bands at 1 k-point): 2.9 min on 32 vCPUs (AMD EPYC).", "Our DFT code, r²SCAN single point with band energies (60 atoms, 24 k-points, bands at 4 k-points): 21 s on 16 vCPUs (AMD EPYC).", "Our DFT code, r²SCAN DFPT Γ-point phonons, permittivity and Born charges with their ground state (60 atoms, 18 k-points, further k-points of its own for the field's response): 5.3 min on 16 vCPUs (AMD EPYC).", "pydefect, finite-size charge corrections, 18 runs: 2 to 4 s each on 4 vCPUs, summing to 45 s.", "Its runs, timed or not, include those on the perfect crystal, and the semilocal search for the defect's structures."]}}